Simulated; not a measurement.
{"formula": "CuAl3As2Se2", "space_group": "P-4m2", "property": "point defect", "of": {"defect": "Si on Al's site", "site": ["Al", "1d", 0, 0, 0.5]}, "method": {"name": "HSE06 supercell at one k-point, with the atoms held where r²SCAN left them after a search in PBEsol, and corrected for its size", "program": "VASP 6.6.1, with our DFT code for the band gap and the permittivities, and pydefect 0.10.1 for the correction", "known_error": "Twenty donors' levels were 0.13 eV from measured ones on average, but the eight deeper than 0.1 eV were 0.3 off and the worst 1.2."}, "notes": ["Only the nearest neighbours are listed, so longer bonds may be left out.", "The remaining notes are on the crystal's structure and ground state.", "r²SCAN puts Cu's and Ag's filled d levels too high, so such a compound's gap is typically 0.6 to 1.1 eV too narrow, and can close."], "caution": "Some of these results are doubtful; see the notes after them.", "values": {"host_band_gap_eV": 2.03, "stable_charges": null, "transition_levels": [{"charges": "+1/-1", "above_valence_band_eV": null, "below_conduction_band_eV": null}]}, "structure": {"cell": {"a": 3.972, "c": 11.271}, "sites": [["Cu", "1a", 0, 0, 0], ["Al", "1d", 0, 0, 0.5], ["Al", "2f", 0.5, 0.5, 0.2469], ["As", "2g", 0, 0.5, 0.3728], ["Se", "2g", 0, 0.5, 0.8779]], "relaxed_in": "r²SCAN", "starting_structure": "a calculated one, made by putting other elements into a structure from the Materials Project or the Crystallography Open Database and relaxing it with the learned potential PET-OMat"}, "ground_state": {"method": "r²SCAN", "program": "our DFT code", "energy_above_hull_meV_per_atom": 10, "magnetic_order": "none"}, "notes_on_the_results": {"notes": ["Charges from +1 to −1 were calculated, in a supercell of 64 atoms whose images lie 11.2 Å apart. There, at one mean-value k-point, away from Γ, VASP relaxed 13 defect structures with PBEsol, and then, with r²SCAN, the best at each charge that the defect held. A relaxation stops, often at its first step in the second functional, once it is predicted to gain under 4 meV more in the first or 8 meV in the second, and that gain is counted. One that runs out of steps may have up to 50 meV left. The size correction (after Kumagai and Oba) uses a static permittivity of 9.4 to 9.7 by axis. Of two sites it is on the one that is lowest at a charge of +1, by 0.32 eV in PBEsol. Its other charges were started only there, and on another site its levels may differ.", "VASP then ran HSE06 on four of the defect's structures and on the perfect cell, with the atoms held. Those are the states that were stable in r²SCAN or might become so, and the hybrid hasn't tested any other charge. The valence-band top is the perfect cell's highest level, moved by r²SCAN's step from its k-point to the true top, and the gap of 2.0 eV is HSE06's by our DFT code.", "As the Fermi level rises through the gap, the defect's charge seems to go from +1 to −1. (+1/−1) isn't settled: at a charge of 0, the study in r²SCAN, with self-interaction taken out, traps its electron, and the hybrid binds it less than that study does, and by under 0.6 eV if at all, on a structure from that study. Whatever that state's energy, the charges +1 and −1 cross 1.79 eV above the valence-band top and 0.24 eV below the conduction-band bottom, so the donor level is at least that deep. The charge of −1 may not be stable at all, since the state at a charge of 0 may lie lower.", "Counting from the valence-band top, the study from r²SCAN's energies, in the same gap, has (+1/0) at 1.63 eV; (0/−1) unsettled at 1.93 eV. That study's energy at a charge of 0 isn't plain r²SCAN's, whose self-interaction tends to spread a carrier. The trapped electron's energy is taken from its orbital, as calculated in the same structure without that carrier. Not all of that study's levels are settled.", "At a charge of +1, it has 4 As at 2.39 Å, where Al had 4 As at 2.45 Å. At a charge of −1, it has 3 As at 2.39 Å and 1 Al at 2.91 Å, where Al had 4 As at 2.45 Å (of which 1 As is now 3.63 Å away), and lies 1.4 Å off the site.", "With self-interaction taken out, the study in r²SCAN traps an electron 0.40 eV from the conduction-band bottom, at a charge of 0. Methods can differ by half an eV or more on such a carrier, even on one structure.", "These further numbers aren't settled. A state at a charge of 0 isn't counted, since a carrier is bound less than in r²SCAN with its self-interaction taken out. If it is counted, then by HSE06's own states, at +1, 0 and −1, the metastable (+1/0) lies 0.18 eV below the conduction-band bottom. The energy of so spread an electron depends on the cell. At its one k-point, the perfect crystal's lowest empty level lies 0.36 eV above the conduction-band bottom, and the electron gains up to 0.09 eV by exchange with itself."]}, "run_times": {"this_property": ["Our DFT code, r²SCAN single point (8 atoms, 50 k-points): 8 s on 4 vCPUs (AMD EPYC).", "Our DFT code, HSE06 single point with band energies (8 atoms, 147 k-points, bands at 3 k-points): 88 s on 16 vCPUs (AMD EPYC).", "Our DFT code, r²SCAN single point with band energies (8 atoms, 150 k-points, bands at 4 k-points): 13 s on 4 vCPUs (AMD EPYC).", "Our DFT code, r²SCAN DFPT Γ-point phonons, permittivity and Born charges with their ground state (8 atoms, 128 k-points, further k-points of its own for the field's response): 41 s on 16 vCPUs (AMD EPYC).", "pydefect, finite-size charge corrections, 20 runs: 1 to 4 s each on 4 vCPUs, summing to 46 s.", "Its runs, timed or not, include those on the perfect crystal, and the semilocal search for the defect's structures."]}}